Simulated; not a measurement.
{"formula": "C4H14CuK2N6O8", "space_group": "P2_1/c", "property": "band gap", "method": {"name": "HSE06, without phonons or spin–orbit coupling", "program": "dft", "known_error": "In our tests on nine magnetic oxides of copper, HSE06's gap was always wider than the measured one, by 1.4 eV on average."}, "notes": ["The least direct gap is taken within one spin.", "Excitations within a partly filled d shell can absorb light far below this gap.", "Coordinates of k are in the reciprocal axes of the conventional cell.", "The remaining notes are on the crystal's structure and ground state.", "r²SCAN+rVV10 can choose the wrong magnetic order, or give one to a crystal that really has none."], "caution": "The crystal's structure or ground state is in some doubt; see the notes after the results.", "structure": {"cell": {"a": 3.735, "b": 13.053, "c": 13.976, "beta": 102.59}, "sites": [["K", "4e", 0.2706, 0.0887, 0.3611], ["Cu", "2a", 0, 0, 0], ["C", "4e", 0.1276, 0.725, 0.4972], ["C", "4e", 0.2645, 0.6283, 0.3531], ["O", "4e", 0.116, 0.6837, 0.0277], ["O", "4e", 0.2325, 0.0629, 0.6197], ["O", "4e", 0.3638, 0.6447, 0.2732], ["O", "4e", 0.372, 0.1825, 0.7852], ["N", "4e", 0.0411, 0.6429, 0.5427], ["N", "4e", 0.1788, 0.5383, 0.3838], ["N", "4e", 0.2436, 0.7144, 0.4103], ["H", "4e", 0.0935, 0.1065, 0.567], ["H", "4e", 0.0826, 0.1656, 0.9026], ["H", "4e", 0.211, 0.0163, 0.8347], ["H", "4e", 0.2752, 0.1048, 0.6794], ["H", "4e", 0.3196, 0.7192, 0.8833], ["H", "4e", 0.4338, 0.6584, 0.6609], ["H", "4e", 0.5219, 0.7445, 0.7397]], "relaxed_in": "r²SCAN+rVV10", "starting_structure": "a measured one from the Crystallography Open Database"}, "values": {"band_gap_eV": 4.26, "gap_type": "between opposite spins", "valence_top_at": "zone-boundary point k = (0.5, 0.5, 0)", "conduction_bottom_at": "Γ", "least_direct_gap_eV": 4.98, "least_direct_gap_at": "zone-boundary point k = (0.5, 0, 0)", "sizes_of_the_largest_moments_within_atomic_spheres_μB": {"Cu": 0.71}}, "ground_state": {"method": "r²SCAN+rVV10", "program": "dft", "energy_above_hull_meV_per_atom": 50, "band_gap_eV": 1.92, "magnetic_order": "ferromagnetic", "kind_of_order_is_decided_in_this_method": false}, "notes_on_the_results": {"notes": ["The valence top is in the majority spin, and the conduction bottom in the other.", "The remaining notes are on the crystal's structure and ground state.", "Its volume ends 6% smaller than in the measured structure from which it began.", "The magnetic order is undecided, since the lowest states are too close to rank with confidence."]}, "run_times": {"this_property": ["HSE06 single point with band energies (70 atoms, 12 k-points, bands at 6 k-points, spin-polarised): 74 s on 32 vCPUs (AMD EPYC)."]}}